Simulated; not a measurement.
{"formula": "ErMoO4F", "space_group": "P2_1/c", "property": "phonon spectrum", "method": {"name": "harmonic phonons by finite displacements in r²SCAN", "program": "Our DFT code for the forces and phonopy 4.13 for the interpolation, with our own scripts for the force constants and sums", "known_error": "In our tests of r²SCAN on insulators without moments, the highest optical frequency at Γ, without any longitudinal shift, was typically 1.3% from the measured one (91 crystals) and the entropy at 298 K 1.2% (62), with nine in ten within about 6 and 4%, but one soft polar mode was 30% too low."}, "notes": ["The force constants are from frozen waves at 8 distinct wavevectors, on a superlattice that is at least 10 Å across.", "The LO–TO splitting is from Born charges and ε∞ found by perturbation theory in our DFT code with r²SCAN.", "The optical frequencies at Γ are without the shift of the longitudinal modes.", "The sums over the modes are given whether or not the crystal survives to each temperature, and leave out anharmonicity and thermal expansion.", "The sums also lack the part of the 4f electrons that are held in the core.", "An instability between the calculated wavevectors could be missed, as could a weak one to a uniform strain.", "The Debye temperature is that of a Debye spectrum with the same mean frequency, and can lie far from the usual one, which rests on the sound waves.", "The dispersion's lines are in the reciprocal axes of the conventional cell, and run from Γ up to the wave that doubles the primitive cell. A point with * is interpolated, which is least sure for the lowest branches, and can make a real mode imaginary. At ζ = 0 the longitudinal modes have their shift for that direction.", "Wavevectors q are in the reciprocal axes of the conventional cell.", "Our tests of these vibrations against measurement had no crystal with a partly filled 4f shell in the core.", "The remaining notes are on the crystal's structure and ground state.", "Er is calculated as trivalent, with its 4f electrons held in the core, so their moment and levels are left out. Its PAW file is pslibrary's, regenerated with an added f projector that was set by agreement with VASP.", "The gap in r²SCAN is usually too narrow, but the 4f levels that are left out, above all Pr's and Tb's, can really lie inside a wide gap, and make the real one narrower still."], "structure": {"cell": {"a": 5.161, "b": 12.183, "c": 6.587, "beta": 113.22}, "sites": [["Er", "4e", 0.1388, 0.0506, 0.3006], ["Mo", "4e", 0.4221, 0.1437, 0.871], ["O", "4e", 0.1905, 0.0651, 0.9625], ["O", "4e", 0.2602, 0.6536, 0.4039], ["O", "4e", 0.3081, 0.2219, 0.2945], ["O", "4e", 0.4976, 0.069, 0.6628], ["F", "4e", 0.0427, 0.5984, 0.9623]], "relaxed_in": "r²SCAN", "starting_structure": "a calculated one from the Materials Project"}, "values": {"has_imaginary_modes": false, "highest_frequency_cm-1": 998, "optical_frequencies_at_gamma_cm-1": [49, 58, 84, 94, 100, 104, 105, 111, 113, 119, 124, 126, 127, 138, 145, 149, 152, 155, 160, 164, 166, 168, 169, 173, 180, 200, 200, 209, 213, 214, 221, 233, 238, 247, 248, 248, 251, 284, 290, 292, 296, 296, 318, 322, 322, 322, 331, 343, 352, 355, 366, 368, 379, 382, 387, 392, 400, 428, 430, 430, 431, 438, 443, 476, 480, 731, 732, 766, 774, 775, 816, 818, 824, 867, 870, 921, 947, 953, 960, 961, 997], "highest_longitudinal_frequency_at_gamma_cm-1": 998, "frequencies_at_zone_boundary_cm-1": {"q = (0, 1/2, 0)": [32, 32, 36, 36, 65, 65, 94, 94, 107, 107, 113, 113, 119, 119, 127, 127, 141, 141, 148, 148, 150, 150, 166, 166, 174, 174, 189, 189, 203, 203, 211, 211, 220, 220, 236, 236, 244, 244, 252, 252, 290, 290, 297, 297, 310, 310, 320, 320, 326, 326, 348, 348, 369, 369, 376, 376, 383, 383, 396, 396, 430, 430, 431, 431, 441, 441, 482, 482, 731, 731, 775, 775, 817, 817, 824, 824, 868, 868, 947, 947, 960, 960, 997, 997], "q = (0, 1/2, 1/2)": [63, 63, 68, 68, 81, 81, 93, 93, 94, 94, 107, 107, 109, 109, 129, 129, 131, 131, 155, 155, 159, 159, 167, 167, 185, 185, 188, 188, 198, 198, 200, 200, 211, 211, 236, 236, 251, 251, 256, 256, 277, 277, 307, 307, 309, 309, 319, 319, 342, 342, 350, 350, 359, 359, 378, 378, 396, 396, 400, 400, 432, 432, 436, 436, 443, 443, 464, 464, 744, 744, 751, 751, 800, 800, 821, 821, 913, 913, 923, 923, 963, 963, 980, 980], "q = (1/2, 1/2, 0)": [64, 64, 83, 83, 84, 84, 94, 94, 103, 103, 107, 107, 118, 118, 136, 136, 144, 144, 150, 150, 162, 162, 175, 175, 182, 182, 191, 191, 197, 197, 210, 210, 231, 231, 237, 237, 245, 245, 265, 265, 281, 281, 285, 285, 300, 300, 307, 307, 335, 335, 349, 349, 358, 358, 374, 374, 387, 387, 393, 393, 430, 430, 439, 439, 450, 450, 464, 464, 744, 744, 752, 752, 810, 810, 843, 843, 878, 878, 928, 928, 962, 962, 978, 978], "q = (1/2, 0, 0)": [66, 71, 74, 75, 84, 87, 97, 100, 102, 105, 110, 110, 113, 118, 125, 138, 142, 142, 144, 160, 164, 166, 169, 169, 182, 186, 188, 191, 199, 202, 212, 212, 226, 231, 236, 239, 241, 251, 261, 268, 277, 279, 283, 295, 300, 301, 306, 307, 330, 333, 345, 357, 358, 363, 367, 375, 385, 386, 390, 397, 428, 433, 438, 439, 450, 453, 458, 471, 745, 747, 747, 755, 806, 817, 836, 847, 875, 881, 923, 931, 958, 971, 973, 977], "q = (0, 0, 1/2)": [68, 68, 69, 69, 72, 72, 87, 87, 104, 104, 108, 108, 115, 115, 118, 118, 127, 127, 156, 156, 162, 162, 171, 171, 185, 185, 188, 188, 199, 199, 205, 205, 209, 209, 229, 229, 254, 254, 259, 259, 276, 276, 303, 303, 308, 308, 320, 320, 342, 342, 351, 351, 361, 361, 381, 381, 391, 391, 401, 401, 432, 432, 437, 437, 443, 443, 465, 465, 736, 736, 765, 765, 796, 796, 821, 821, 914, 914, 922, 922, 961, 961, 980, 980], "q = (1/2, 0, 1/2)": [68, 68, 87, 87, 92, 92, 98, 98, 101, 101, 106, 106, 125, 125, 133, 133, 147, 147, 148, 148, 171, 171, 179, 179, 181, 181, 189, 189, 210, 210, 213, 213, 216, 216, 224, 224, 242, 242, 252, 252, 287, 287, 296, 296, 308, 308, 323, 323, 335, 335, 340, 340, 365, 365, 378, 378, 383, 383, 402, 402, 420, 420, 429, 429, 442, 442, 477, 477, 722, 722, 776, 776, 815, 815, 834, 834, 898, 898, 913, 913, 959, 959, 968, 968], "q = (1/2, 1/2, 1/2)": [71, 71, 87, 87, 90, 90, 98, 98, 100, 100, 106, 106, 128, 128, 129, 129, 146, 146, 154, 154, 175, 175, 176, 176, 182, 182, 186, 186, 203, 203, 214, 214, 218, 218, 230, 230, 241, 241, 249, 249, 289, 289, 302, 302, 303, 303, 319, 319, 334, 334, 343, 343, 367, 367, 379, 379, 379, 379, 401, 401, 421, 421, 428, 428, 442, 442, 478, 478, 721, 721, 787, 787, 799, 799, 839, 839, 899, 899, 913, 913, 960, 960, 966, 966]}, "dispersion_cm-1": {"(ζ, 0, 0)": {"ζ = 0": [0, 0, 0, 49, 58, 84, 94, 100, 104, 105, 111, 113, 122, 124, 126, 127, 138, 147, 149, 152, 155, 165, 165, 168, 169, 169, 180, 199, 200, 209, 212, 214, 221, 226, 233, 238, 247, 248, 248, 265, 284, 290, 295, 296, 296, 318, 322, 322, 323, 331, 343, 352, 355, 366, 374, 379, 382, 389, 392, 400, 430, 430, 431, 438, 438, 443, 476, 480, 732, 749, 766, 774, 775, 816, 823, 824, 870, 921, 926, 947, 953, 960, 984, 997], "ζ = 1/4*": [43, 43, 63, 68, 69, 78, 92, 95, 103, 109, 110, 112, 116, 123, 130, 132, 136, 147, 147, 157, 158, 166, 168, 172, 176, 177, 183, 195, 202, 207, 207, 217, 221, 227, 235, 239, 248, 255, 258, 259, 278, 287, 289, 297, 298, 300, 305, 318, 332, 335, 346, 350, 362, 365, 371, 373, 383, 384, 394, 402, 429, 431, 438, 438, 440, 444, 474, 475, 737, 747, 755, 765, 801, 804, 822, 830, 898, 903, 917, 928, 960, 964, 979, 989], "ζ = 1/2": [66, 71, 74, 75, 84, 87, 97, 100, 102, 105, 110, 110, 113, 118, 125, 138, 142, 142, 144, 160, 164, 166, 169, 169, 182, 186, 188, 191, 199, 202, 212, 212, 226, 231, 236, 239, 241, 251, 261, 268, 277, 279, 283, 295, 300, 301, 306, 307, 330, 333, 345, 357, 358, 363, 367, 375, 385, 386, 390, 397, 428, 433, 438, 439, 450, 453, 458, 471, 745, 747, 747, 755, 806, 817, 836, 847, 875, 881, 923, 931, 958, 971, 973, 977]}, "(0, ζ, 0)": {"ζ = 0": [0, 0, 0, 49, 58, 84, 94, 100, 104, 105, 111, 113, 119, 124, 126, 127, 139, 145, 149, 152, 155, 160, 165, 168, 169, 173, 174, 180, 200, 209, 213, 214, 221, 221, 233, 238, 248, 248, 248, 251, 284, 292, 296, 296, 302, 322, 322, 322, 325, 331, 344, 352, 366, 368, 369, 379, 382, 387, 392, 400, 428, 430, 431, 432, 438, 443, 476, 488, 731, 732, 774, 775, 816, 818, 823, 824, 867, 870, 947, 947, 960, 961, 997, 998], "ζ = 1/4*": [17, 19, 34, 44, 51, 85, 95, 96, 102, 107, 111, 114, 117, 123, 126, 129, 139, 144, 148, 151, 152, 154, 166, 166, 170, 176, 180, 187, 198, 209, 211, 213, 220, 221, 233, 238, 245, 246, 251, 251, 286, 294, 294, 300, 301, 319, 321, 322, 324, 329, 345, 351, 367, 369, 371, 380, 380, 386, 393, 399, 429, 430, 430, 432, 439, 443, 478, 487, 731, 732, 774, 775, 816, 818, 823, 824, 867, 869, 947, 947, 960, 961, 997, 997], "ζ = 1/2": [32, 32, 36, 36, 65, 65, 94, 94, 107, 107, 113, 113, 119, 119, 127, 127, 141, 141, 148, 148, 150, 150, 166, 166, 174, 174, 189, 189, 203, 203, 211, 211, 220, 220, 236, 236, 244, 244, 252, 252, 290, 290, 297, 297, 310, 310, 320, 320, 326, 326, 348, 348, 369, 369, 376, 376, 383, 383, 396, 396, 430, 430, 431, 431, 441, 441, 482, 482, 731, 731, 775, 775, 817, 817, 824, 824, 868, 868, 947, 947, 960, 960, 997, 997]}, "(0, 0, ζ)": {"ζ = 0": [0, 0, 0, 49, 58, 84, 94, 100, 104, 105, 111, 113, 122, 124, 126, 127, 138, 149, 149, 152, 155, 165, 165, 168, 169, 170, 180, 196, 199, 200, 209, 213, 214, 221, 238, 245, 247, 248, 248, 257, 286, 290, 295, 296, 296, 318, 322, 322, 331, 342, 343, 352, 355, 366, 370, 379, 382, 387, 392, 400, 430, 430, 431, 438, 440, 443, 480, 483, 732, 765, 766, 774, 775, 816, 824, 825, 870, 911, 921, 947, 953, 960, 978, 997], "ζ = 1/4*": [37, 37, 57, 69, 74, 84, 85, 92, 94, 98, 110, 114, 116, 117, 118, 122, 141, 146, 154, 154, 156, 161, 164, 167, 173, 178, 182, 196, 196, 201, 205, 211, 213, 223, 229, 232, 250, 252, 256, 257, 285, 288, 294, 302, 306, 309, 317, 324, 332, 343, 349, 352, 358, 365, 372, 380, 388, 389, 397, 398, 429, 431, 434, 437, 443, 443, 473, 474, 731, 757, 764, 765, 783, 803, 822, 826, 892, 913, 919, 939, 957, 961, 979, 988], "ζ = 1/2": [68, 68, 69, 69, 72, 72, 87, 87, 104, 104, 108, 108, 115, 115, 118, 118, 127, 127, 156, 156, 162, 162, 171, 171, 185, 185, 188, 188, 199, 199, 205, 205, 209, 209, 229, 229, 254, 254, 259, 259, 276, 276, 303, 303, 308, 308, 320, 320, 342, 342, 351, 351, 361, 361, 381, 381, 391, 391, 401, 401, 432, 432, 437, 437, 443, 443, 465, 465, 736, 736, 765, 765, 796, 796, 821, 821, 914, 914, 922, 922, 961, 961, 980, 980]}}, "density_of_states": {"bin_width_cm-1": 50, "percent_of_modes": [1, 9, 12, 12, 11, 7, 9, 10, 8, 2, 0, 0, 0, 0, 2, 3, 4, 2, 3, 5]}, "mean_frequency_cm-1": 362, "mean_frequency_by_element_cm-1": {"Er": 133, "Mo": 300, "O": 452, "F": 292}, "debye_temperature_of_the_mean_frequency_K": 694, "widest_gap_cm-1": 233, "branch_groups": [{"branches": 60, "range_cm-1": [0, 404], "kinetic_energy_percent": {"O": 47, "Er": 20, "F": 17, "Mo": 16}}, {"branches": 8, "range_cm-1": [418, 488], "kinetic_energy_percent": {"O": 77, "F": 20}}, {"branches": 8, "range_cm-1": [721, 859], "kinetic_energy_percent": {"O": 82, "Mo": 18}}, {"branches": 8, "range_cm-1": [867, 998], "kinetic_energy_percent": {"O": 88, "Mo": 11}}], "zero_point_energy_meV_per_atom": 67.3, "vibrational_free_energy_meV_per_atom": {"50 K": 67, "100 K": 65, "200 K": 54, "298 K": 36, "600 K": -57, "1000 K": -235}, "vibrational_entropy_J_per_K_mol_atoms": {"50 K": 1.7, "100 K": 6.0, "200 K": 14.7, "298 K": 21.6, "600 K": 36.5, "1000 K": 48.5}, "isochoric_heat_capacity_J_per_K_mol_atoms": {"50 K": 3.7, "100 K": 9.2, "200 K": 15.8, "298 K": 19.0, "600 K": 22.9, "1000 K": 24.1}, "isochoric_specific_heat_at_298_K_J_per_g_K": 0.384, "mean_on_site_force_constant_N_per_m": {"Er": 224, "Mo": 945, "O": 267, "F": 110}, "rms_displacement_along_one_axis_at_298_K_Å": {"Er": 0.073, "Mo": 0.074, "O": 0.101, "F": 0.104}, "rms_displacement_along_one_axis_at_0_K_Å": {"Er": 0.031, "Mo": 0.034, "O": 0.061, "F": 0.062}, "rms_displacement_by_axis_at_298_K_Å": {"Er": {"a": 0.073, "b": 0.076, "c": 0.067}, "Mo": {"a": 0.076, "b": 0.068, "c": 0.073}, "O": {"a": 0.104, "b": 0.101, "c": 0.101}, "F": {"a": 0.105, "b": 0.097, "c": 0.092}}}, "ground_state": {"method": "r²SCAN", "program": "our DFT code", "energy_above_hull_meV_per_atom": 0, "magnetic_order_without_4f_moments": "none"}, "notes_on_the_results": {"notes": ["The zone's boundary is listed only where a wave doubles the cell. The softest mode there has 51% of its kinetic energy on Er, 27% on Mo and 17% on O, and moves the atoms mostly along c."]}, "run_times": {"this_property": ["Our DFT code, r²SCAN single point (28 atoms, 48 k-points): 46 s on 4 vCPUs (AMD EPYC).", "Our DFT code, r²SCAN single point, 189 runs: from 14 s (28 atoms, 48 k-points) to 74 s (56 atoms, 24 k-points) on 16 vCPUs, summing to 2.2 h.", "Our DFT code, r²SCAN DFPT permittivity and Born charges with their ground state (28 atoms, 24 k-points): 2.5 min on 16 vCPUs (AMD EPYC).", "phonopy, phonon spectrum and thermal properties from given force constants (28 atoms): 19 s on 4 vCPUs (Intel Xeon).", "phonopy, phonon density of states from given force constants (28 atoms): 5 s on 4 vCPUs (Intel Xeon).", "phonopy, phonon dispersion from given force constants (28 atoms): 2 s on 4 vCPUs (Intel Xeon).", "Together these used 36 vCPU-hours."]}}